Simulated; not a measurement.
{"formula": "AgHg2BS4", "space_group": "Pmn2_1", "property": "point defect", "of": {"defect": "Hg vacancy"}, "method": {"name": "r²SCAN supercell at one k-point, searched from several starting structures in PBEsol, corrected for its size, and set against HSE06's band edges", "program": "VASP 6.6.1, with our DFT code for the band edges and the permittivity, and pydefect 0.10.1 for the correction"}, "notes": ["Charges from +4 to −2 were calculated, in a supercell of 64 atoms whose images lie 12.1 Å apart. There, at one mean-value k-point, away from Γ, VASP relaxed 32 defect structures with PBEsol, and then, with r²SCAN, the best at each charge that the defect held. A relaxation stops, often at its first step in the second functional, once it is predicted to gain under 4 meV more in the first or 8 meV in the second, and that gain is counted. One that runs out of steps may have up to 50 meV left. The size correction (after Kumagai and Oba) uses a static permittivity of 14 to 23 by axis.", "The band edges are HSE06's, by our DFT code, 1.6 eV apart. Aligned by the mean electrostatic potential, HSE06's valence-band top lies 0.43 eV below r²SCAN's, and its conduction-band bottom 0.23 eV above r²SCAN's, whose gap is 0.98 eV with the supercell's settings. These values leave out spin–orbit coupling, which narrows the ground state's gap by 0.02 eV. Unless it is said below, a deep level stays put while those edges move, so its depth changes by that edge's shift.", "Only the nearest neighbours are listed, so longer bonds may be left out.", "The remaining notes are on the crystal's structure and ground state.", "r²SCAN puts Cu's and Ag's filled d levels too high, so such a compound's gap is typically 0.6 to 1.1 eV too narrow, and can close."], "caution": "Some of these results are doubtful; see the notes after them.", "structure": {"cell": {"a": 7.796, "b": 6.621, "c": 6.456}, "sites": [["Ag", "2a", 0, 0.148, 0], ["Hg", "4b", 0.2432, 0.2992, 0.4694], ["B", "2a", 0, 0.8108, 0.4944], ["S", "2a", 0, 0.0816, 0.6084], ["S", "2a", 0, 0.8099, 0.1947], ["S", "4b", 0.2088, 0.6784, 0.5848]], "relaxed_in": "r²SCAN", "starting_structure": "a calculated one from the Alexandria database"}, "values": {"stable_charges": null, "transition_levels": null, "formation_energy_with_fermi_level_at_valence_band_top_eV": null, "formation_energy_with_fermi_level_in_mid_gap_eV": null}, "ground_state": {"method": "r²SCAN", "program": "our DFT code", "energy_above_hull_meV_per_atom": 29, "magnetic_order": "none"}, "notes_on_the_results": {"notes": ["The defect's levels aren't settled, since at a charge of +3 the whole cell rearranged. Started from the same rearrangement, the perfect supercell gains nothing that matters in PBEsol, so the rearrangement is the defect's own, and reaches too far for this cell.", "The study goes on without counting those runs of the defect, so none of the numbers below is settled. That leaves no calculated state at a charge of +3, though one there may be stable. It may lie far lower, so any formation energy below may be far too high, and any charge beyond those that were calculated is a guess. As the Fermi level rises through the gap, the defect's charge goes from +4 to +2, then 0, then −2. (+4/+2) isn't settled: at a charge of +3, a state that holds its electron may be missing. Whatever that state's energy, the charges +4 and +2 cross 0.35 eV above the valence-band top and 1.29 eV below the conduction-band bottom. The charge of +2 may not be stable at all, since the state at a charge of +3 may lie lower. (+2/0) lies 0.58 eV above the valence-band top and 1.06 eV below the conduction-band bottom. It takes more than one electron at once, and there the charge +1 lies at most 0.58 eV higher (which is what a free hole adds to the charge of 0), so the size of any negative U isn't known. (0/−2) lies 0.74 eV above the valence-band top and 0.90 eV below the conduction-band bottom. It takes more than one electron at once (negative U), and there the charge −1 lies 0.31 eV higher with its hole self-trapped (and its self-interaction taken out).", "At a charge of −2, its 4 nearest S (at first 2.52 to 2.63 Å away) move about 0.2 Å inwards. At a charge of 0, one S atom nearby moves 2.0 Å, and then has 1 S at 2.07 Å and 1 Ag at 2.43 Å. At a charge of +2, one S atom nearby moves 3.0 Å, into the empty site, and then has 2 S at 2.09 Å. At a charge of +4, one S atom nearby moves 2.4 Å, into the empty site, and then has 2 S at 2.00 to 2.13 Å, while one other S atom moves 1.5 Å towards the site, and 4 atoms have between them formed 3 S–S bonds of 2.00 to 2.13 Å.", "Formation energy, not settled: 0.99 eV with the Fermi level in mid-gap (−0.71 eV at the valence-band top and −0.65 eV at the conduction-band bottom), under the conditions of growth that favour the defect most, with a chemical potential, counted from the element at 0 K, of −0.30 eV for Hg, in equilibrium with solid HgS from the Materials Project, solid AgBS₂ (structure by analogy), solid BS₂ and solid Ag₃BS₃ (structure by analogy). Under the conditions that favour it least, it costs 0.29 eV more. Where the energy is below zero, the defect would form until it had moved the Fermi level. These energies put the crystal 29 meV per atom above its competing phases of other formulas, which is within the functional's error, so it is taken as level with them, which narrows the chemical potentials' range or fixes them.", "At a charge of −1 the defect can capture an electron from the conduction-band bottom, which frees 1.20 eV. Its luminescence isn't settled, since its levels aren't, so these numbers are only for information. The atoms then move, by 6.0 amu^½ Å in mass-weighted distance, and give 0.48 eV to phonons, so the emission peaks at 0.72 eV. Of that relaxation, 0.13 eV is the correction for the cell's size, mostly for the ions' polarisation beyond it. The motion and its forces are only those within the cell. By the forces that set off that motion, the phonons' mean energy is 32 meV, and so the Huang–Rhys factor is 15. That makes the band 0.29 eV wide at half its height in the cold, and 0.39 eV at 300 K. The two states' parabolas cross 0.27 eV up, which is the classical barrier to capture without light. Any error in HSE06's gap passes into these energies. This capture is at the level (−1/−2), 0.44 eV above the valence-band top and 1.20 eV below the conduction-band bottom. That isn't among the levels above, since the state at a charge of −1 misses being stable by 0.31 eV where it comes nearest. In that state the hole traps itself. It is shared by two S, which close from 3.27 to 3.01 Å and hold 41% and 18% of its orbital.", "At a charge of +4 and 0 at least one starting structure didn't settle, or rearranged the whole cell, and is left out. At a charge of 0 or above, the vacancy's holes can bond the anions around it in many ways. So further starting structures brought those anions together, or moved one towards the empty site. The most promising new structures, if any, were also relaxed in r²SCAN, and count where it finds them clearly lower. A still lower one isn't ruled out.", "These further numbers aren't settled. A state at a charge of +1 isn't counted, since this method can't put a further, loosely held hole on the same footing as the trapped first one. A state at a charge of +3 isn't counted, since the whole cell rearranged. If they are counted, then by r²SCAN's own states, at +4, +3, +2, +1, 0, −1 and −2, without the trapped one, (+2/+1) lies 0.57 eV above the valence-band top, (+1/0) lies 0.59 eV above the valence-band top, the metastable (+4/+3) lies 0.75 eV above the valence-band top and the uncounted state at a charge of +3 misses being stable by 0.40 eV."], "on_the_method": {"known_error": "This sort of defect wasn't checked systematically, but donors' levels deeper than 0.1 eV were 0.4 eV from measured ones on average, and anion vacancies' 0.6 eV; formation energies were 0.5 eV off for Schottky and Frenkel pairs, nearly all in halides, and a like calculation of neutral oxygen vacancies was 0.8 eV off."}}, "run_times": {"this_property": ["Our DFT code, r²SCAN single point (16 atoms, 36 k-points): 16 s on 4 vCPUs (Intel Xeon 6975P-C).", "Our DFT code, HSE06 single point with band energies (16 atoms, 54 k-points, bands at 2 k-points): 3.2 min on 16 vCPUs (AMD EPYC).", "Our DFT code, r²SCAN single point with band energies (16 atoms, 64 k-points, bands at 4 k-points): 21 s on 4 vCPUs (AMD EPYC).", "Our DFT code, r²SCAN DFPT Γ-point phonons, permittivity and Born charges with their ground state (16 atoms, 72 k-points, 294-point k-mesh for the density and further k-points of its own for the field's response): 2.9 min on 16 vCPUs (AMD EPYC).", "Our DFT code, r²SCAN DFPT Γ-point phonons with their ground state (16 atoms, 256 k-points): 3.3 min on 16 vCPUs (AMD EPYC).", "pydefect, finite-size charge corrections, 36 runs: 2 to 4 s each on 4 vCPUs (AMD EPYC), summing to 1.9 min.", "Its runs, timed or not, include those on the perfect crystal, and any on an element, but not those behind its hull of competing phases."]}}